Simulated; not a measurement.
{"material": "Ta(110) on NiSi(011) (MnP structure)", "family": "metal films on ceramics with which they would react", "design": {"metal": "Ta(110)", "substrate": "NiSi(011)"}, "interface": "Ta(110) on NiSi(011) (MnP structure)", "metal_structure": "bcc", "model": "A clean film on a clean face, at 0 K. It is strained to a common cell with at least six of its atoms to a layer, and never to a smaller one or a multiple of that, even where the two lattices match, so it usually meets the face at many different sites. The work of adhesion is the work to part them, or twice the metal's surface energy if that is less. The contact angle follows from it by the Young–Dupré equation.", "method": "r²SCAN+rVV10 with PAW at 450 eV, in the DFT code. The learned potential PET-MAD searched for the face's reconstruction and the film's placing, and DFT relaxed the lowest that it found, with the ceramic's lower half held and the film's outer layers rigid. There is no dipole correction. Each material's crystal and surface energy, and an insulator's band edges, were calculated once beforehand, and aren't among this design's timed runs.", "check_against_measurements": {"summary": "This method failed its check. On 45 pairs that would react, changes in the work of adhesion were 1.3 J/m² from those of liquid drops, mostly read at second hand, where 0.45 was allowed and predicting none gives 0.94. Under half of the large changes had the right sign. The drops' works were divided by 0.78, for temperature. A real drop lies on the products of its reaction, while this film lies on the unreacted crystal. The angle was not scored, and the height and any barrier are unchecked.", "properties": {}}, "work_of_adhesion_J_per_m2": 3.97, "work_to_part_J_per_m2": 3.97, "work_to_part_before_sides_relax_J_per_m2": 4.79, "work_to_part_by_PET_MAD_J_per_m2": 3.51, "given_back_as_sides_relax_J_per_m2": {"film": 0.33, "ceramic": 0.49}, "contact_angle_degrees": 67, "metal_surface_energy_J_per_m2": 2.86, "ceramic_surface_energy_mean_of_both_faces_J_per_m2": 1.97, "first_layer_above_highest_ceramic_atom_angstrom": 1.75, "first_layer_to_nearest_ceramic_atom": {"Ta–Si": {"least_angstrom": 2.42, "mean_angstrom": 2.66, "film_atoms": 13, "film_atoms_near_the_least": 10, "near_means_within_angstrom": 0.35}, "Ta–Ni": {"least_angstrom": 2.73, "mean_angstrom": 2.83, "film_atoms": 13, "film_atoms_near_the_least": 13, "near_means_within_angstrom": 0.35}}, "in_the_top_angstrom_of_a_cell_of_the_bare_face": "2 Si and 4 Ni", "area_angstrom2": 99.2, "film_principal_strains": [0.0339, -0.0389], "angle_as_laid_between_film_shortest_in_plane_bond_and_face_shortest_repeat_degrees": 10.3, "k_mesh": [3, 2, 1], "crystals": ["NiSi is indexed in Pnma, with a = 5.106 Å, b = 3.337 Å, c = 5.549 Å, as DFT relaxed it. It started from the Crystallography Open Database's entry 2300558, which PET-MAD relaxed first."], "structure_relaxed_by_PET_MAD": {"cell_angstrom": [[5.106, 6.475, 0.0], [-10.213, 6.475, 0.0], [0.0, 0.0, 27.252]], "elements": ["Si", "Si", "Si", "Si", "Si", "Si", "Ni", "Ni", "Ni", "Ni", "Ni", "Ni", "Ni", "Ni", "Ni", "Ni", "Ni", "Ni", "Si", "Si", "Si", "Si", "Si", "Si", "Si", "Si", "Si", "Si", "Si", "Si", "Ni", "Ni", "Ni", "Ni", "Ni", "Ni", "Ni", "Ni", "Ni", "Ni", "Ni", "Ni", "Si", "Si", "Si", "Si", "Si", "Si", "Si", "Si", "Si", "Si", "Si", "Si", "Ni", "Ni", "Ni", "Ni", "Ni", "Ni", "Ni", "Ni", "Ni", "Ni", "Ni", "Ni", "Si", "Si", "Si", "Si", "Si", "Si", "Ta", "Ta", "Ta", "Ta", "Ta", "Ta", "Ta", "Ta", "Ta", "Ta", "Ta", "Ta", "Ta", "Ta", "Ta", "Ta", "Ta", "Ta", "Ta", "Ta", "Ta", "Ta", "Ta", "Ta", "Ta", "Ta", "Ta", "Ta", "Ta", "Ta", "Ta", "Ta", "Ta", "Ta", "Ta", "Ta", "Ta", "Ta", "Ta", "Ta", "Ta", "Ta", "Ta", "Ta", "Ta", "Ta", "Ta", "Ta", "Ta", "Ta", "Ta", "Ta"], "positions_angstrom": [[-1.682, 9.286, 5.5], [-6.788, 9.286, 5.5], [-1.682, 2.811, 5.5], [-5.974, 6.049, 5.501], [4.239, 6.049, 5.501], [-0.868, 6.049, 5.501], [-5.103, 7.994, 6.281], [0.003, 1.52, 6.281], [0.003, 7.994, 6.281], [-2.553, 11.231, 6.278], [2.553, 4.756, 6.278], [-2.553, 4.756, 6.278], [-5.17, 4.122, 6.485], [-5.17, 10.596, 6.485], [-0.064, 4.122, 6.485], [-2.487, 7.359, 6.486], [-7.593, 7.359, 6.486], [2.62, 7.359, 6.486], [-9.283, 6.051, 7.211], [0.93, 6.051, 7.211], [-4.177, 6.051, 7.211], [-3.479, 9.289, 7.211], [1.627, 2.815, 7.211], [-3.479, 2.815, 7.211], [-6.713, 4.282, 8.248], [-6.713, 10.757, 8.248], [-1.606, 4.282, 8.248], [-0.946, 7.519, 8.248], [-6.053, 7.519, 8.248], [-0.946, 1.044, 8.248], [-5.066, 9.448, 8.989], [0.041, 2.973, 8.989], [0.041, 9.448, 8.989], [-7.7, 6.211, 8.989], [2.513, 6.211, 8.989], [-2.594, 6.211, 8.989], [-5.138, 5.652, 9.29], [-5.08, 12.111, 9.339], [-0.083, 5.617, 9.434], [-2.536, 8.87, 9.246], [-7.631, 8.888, 9.29], [-2.524, 2.415, 9.303], [-4.074, 7.551, 10.279], [-9.283, 7.565, 10.226], [0.886, 7.574, 9.938], [-3.368, 10.811, 10.173], [1.58, 4.283, 10.193], [-3.562, 4.296, 10.099], [-1.431, 9.041, 11.243], [-5.791, 9.394, 11.099], [-0.958, 2.635, 11.083], [-6.389, 6.147, 11.124], [3.499, 5.784, 11.024], [-1.844, 5.718, 11.166], [-4.865, 11.323, 11.894], [-0.08, 4.535, 12.07], [-5.153, 4.268, 11.872], [-2.54, 7.51, 12.561], [-7.477, 8.069, 11.629], [2.405, 7.713, 11.602], [-2.348, 11.034, 12.29], [2.681, 3.962, 12.216], [-2.672, 3.69, 12.115], [-0.167, 6.978, 11.792], [-5.048, 7.587, 12.402], [-0.387, 0.755, 12.307], [-3.849, 9.526, 12.802], [0.902, 2.629, 12.805], [0.682, 8.733, 12.717], [-8.489, 6.561, 12.786], [1.682, 5.926, 12.75], [-3.698, 5.577, 12.874], [-11.918, 15.779, 14.502], [-13.644, 18.025, 14.753], [-6.162, 11.361, 14.478], [-7.633, 14.013, 14.57], [-9.174, 16.558, 14.741], [-10.937, 18.804, 14.494], [-12.397, 21.294, 14.484], [-4.884, 14.216, 14.854], [-6.415, 16.86, 14.556], [-7.954, 19.383, 15.015], [-14.816, 15.144, 14.957], [-3.717, 17.3, 14.746], [-10.363, 13.344, 14.556], [-12.52, 14.395, 17.105], [-14.15, 16.774, 17.109], [-6.69, 9.828, 16.975], [-8.228, 12.377, 16.999], [-9.771, 14.835, 16.991], [-11.399, 17.302, 16.959], [-12.993, 19.783, 16.994], [-5.513, 12.748, 17.038], [-7.031, 15.337, 16.995], [-8.618, 17.792, 17.119], [-10.24, 20.204, 17.096], [-4.301, 15.812, 17.065], [-5.845, 18.318, 17.008], [-11.968, 15.805, 19.422], [-13.539, 18.296, 19.422], [-6.076, 11.323, 19.422], [-7.647, 13.813, 19.422], [-9.218, 16.303, 19.422], [-10.79, 18.794, 19.422], [-12.361, 21.284, 19.422], [-4.898, 14.311, 19.422], [-6.469, 16.801, 19.422], [-8.04, 19.292, 19.422], [-14.718, 15.307, 19.422], [-3.719, 17.299, 19.422], [-10.397, 13.315, 19.422], [-12.557, 14.311, 21.752], [-14.128, 16.801, 21.752], [-6.665, 9.828, 21.752], [-8.236, 12.319, 21.752], [-9.808, 14.809, 21.752], [-11.379, 17.299, 21.752], [-12.95, 19.79, 21.752], [-5.487, 12.817, 21.752], [-7.058, 15.307, 21.752], [-8.629, 17.797, 21.752], [-10.2, 20.288, 21.752], [-4.308, 15.805, 21.752], [-5.88, 18.296, 21.752]]}, "structure_relaxed_by_DFT": {"cell_angstrom": [[5.106, 6.475, 0.0], [-10.213, 6.475, 0.0], [0.0, 0.0, 27.252]], "elements": ["Si", "Si", "Si", "Si", "Si", "Si", "Ni", "Ni", "Ni", "Ni", "Ni", "Ni", "Ni", "Ni", "Ni", "Ni", "Ni", "Ni", "Si", "Si", "Si", "Si", "Si", "Si", "Si", "Si", "Si", "Si", "Si", "Si", "Ni", "Ni", "Ni", "Ni", "Ni", "Ni", "Ni", "Ni", "Ni", "Ni", "Ni", "Ni", "Si", "Si", "Si", "Si", "Si", "Si", "Si", "Si", "Si", "Si", "Si", "Si", "Ni", "Ni", "Ni", "Ni", "Ni", "Ni", "Ni", "Ni", "Ni", "Ni", "Ni", "Ni", "Si", "Si", "Si", "Si", "Si", "Si", "Ta", "Ta", "Ta", "Ta", "Ta", "Ta", "Ta", "Ta", "Ta", "Ta", "Ta", "Ta", "Ta", "Ta", "Ta", "Ta", "Ta", "Ta", "Ta", "Ta", "Ta", "Ta", "Ta", "Ta", "Ta", "Ta", "Ta", "Ta", "Ta", "Ta", "Ta", "Ta", "Ta", "Ta", "Ta", "Ta", "Ta", "Ta", "Ta", "Ta", "Ta", "Ta", "Ta", "Ta", "Ta", "Ta", "Ta", "Ta", "Ta", "Ta", "Ta", "Ta"], "positions_angstrom": [[-1.682, 9.286, 5.5], [-6.788, 9.286, 5.5], [-1.682, 2.811, 5.5], [-5.974, 6.049, 5.501], [4.239, 6.049, 5.501], [-0.868, 6.049, 5.501], [-5.103, 7.994, 6.281], [0.003, 1.52, 6.281], [0.003, 7.994, 6.281], [-2.553, 11.231, 6.278], [2.553, 4.756, 6.278], [-2.553, 4.756, 6.278], [-5.17, 4.122, 6.485], [-5.17, 10.596, 6.485], [-0.064, 4.122, 6.485], [-2.487, 7.359, 6.486], [-7.593, 7.359, 6.486], [2.62, 7.359, 6.486], [-9.283, 6.051, 7.211], [0.93, 6.051, 7.211], [-4.177, 6.051, 7.211], [-3.479, 9.289, 7.211], [1.627, 2.815, 7.211], [-3.479, 2.815, 7.211], [-6.713, 4.282, 8.248], [-6.713, 10.757, 8.248], [-1.606, 4.282, 8.248], [-0.946, 7.519, 8.248], [-6.053, 7.519, 8.248], [-0.946, 1.044, 8.248], [-5.066, 9.448, 8.989], [0.041, 2.973, 8.989], [0.041, 9.448, 8.989], [-7.7, 6.211, 8.989], [2.513, 6.211, 8.989], [-2.594, 6.211, 8.989], [-5.147, 5.647, 9.283], [-5.087, 12.099, 9.317], [-0.088, 5.62, 9.421], [-2.532, 8.87, 9.246], [-7.625, 8.889, 9.289], [-2.52, 2.431, 9.321], [-4.055, 7.54, 10.269], [-9.289, 7.559, 10.193], [0.883, 7.585, 9.932], [-3.372, 10.81, 10.167], [1.576, 4.29, 10.164], [-3.574, 4.31, 10.094], [-1.358, 9.053, 11.21], [-5.788, 9.288, 11.122], [-0.939, 2.612, 11.093], [-6.46, 6.082, 11.122], [3.492, 5.746, 11.02], [-1.819, 5.726, 11.164], [-4.897, 11.248, 11.879], [-0.054, 4.528, 12.043], [-5.153, 4.328, 11.918], [-2.554, 7.525, 12.47], [-7.498, 8.0, 11.638], [2.406, 7.688, 11.596], [-2.382, 10.937, 12.288], [2.676, 3.906, 12.179], [-2.662, 3.678, 12.08], [-0.128, 6.978, 11.798], [-5.031, 7.483, 12.369], [-0.359, 0.716, 12.226], [-3.923, 9.489, 12.871], [0.888, 2.592, 12.795], [0.7, 8.755, 12.687], [-8.517, 6.479, 12.799], [1.718, 5.893, 12.725], [-3.618, 5.55, 12.905], [-11.889, 15.744, 14.478], [-13.622, 17.991, 14.786], [-6.161, 11.364, 14.447], [-7.606, 13.97, 14.563], [-9.157, 16.521, 14.74], [-10.93, 18.78, 14.451], [-12.392, 21.268, 14.432], [-4.885, 14.189, 14.838], [-6.405, 16.849, 14.506], [-7.902, 19.399, 15.022], [-14.847, 15.069, 14.998], [-3.707, 17.283, 14.705], [-10.331, 13.333, 14.521], [-12.5, 14.377, 17.102], [-14.128, 16.763, 17.12], [-6.658, 9.816, 16.922], [-8.206, 12.35, 16.986], [-9.754, 14.811, 16.987], [-11.376, 17.286, 16.916], [-12.968, 19.774, 16.99], [-5.489, 12.75, 17.038], [-7.017, 15.317, 16.979], [-8.586, 17.757, 17.099], [-10.206, 20.157, 17.102], [-4.272, 15.802, 17.049], [-5.825, 18.291, 16.978], [-11.944, 15.789, 19.352], [-13.516, 18.28, 19.352], [-6.052, 11.307, 19.352], [-7.624, 13.797, 19.352], [-9.195, 16.288, 19.352], [-10.766, 18.778, 19.352], [-12.337, 21.268, 19.352], [-4.874, 14.295, 19.352], [-6.445, 16.786, 19.352], [-8.016, 19.276, 19.352], [-14.694, 15.291, 19.352], [-3.696, 17.284, 19.352], [-10.373, 13.299, 19.352], [-12.534, 14.295, 21.682], [-14.105, 16.786, 21.682], [-6.642, 9.813, 21.682], [-8.213, 12.303, 21.682], [-9.784, 14.793, 21.682], [-11.355, 17.284, 21.682], [-12.926, 19.774, 21.682], [-5.463, 12.801, 21.682], [-7.034, 15.291, 21.682], [-8.606, 17.782, 21.682], [-10.177, 20.272, 21.682], [-4.285, 15.79, 21.682], [-5.856, 18.28, 21.682]]}, "notes_on_the_results": {"warnings": ["By PET-MAD's energies of known phases, these two would react, by 0.35 eV an atom. This is their contact before any new phase has grown."]}, "run_times": ["search of a film's placings with PET-MAD (124 atoms): 185 s on 16 vCPUs (AMD EPYC).", "r²SCAN+rVV10 relaxation of a slab, 5 runs (52 to 124 atoms): 69 to 814 s each on 16 vCPUs (Intel Xeon)."]}